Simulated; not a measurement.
{"series": "Protons in whole cells of amorphous Ga–Sn oxides", "what_changes": "Sn's share of the cations, with the O that keeps every cation fully oxidised, and the cells' size and rate of cooling where the members' names differ in them. Size alone can do as much as a cation, since In-rich cells of 60 metal atoms quenched 2 to 3% denser than those of 72. Films of In, Ga and Zn alone, but for In₂O₃ in its smaller cells, were quenched by another version of the learned potential", "about": "These values are gathered from the members' own records, and the series may have further members that aren't given here. A pair of members is compared in the methods that have both. The methods disagree on it if two put it in opposite orders, each by more than any stated margin, and it's otherwise too close to tell if one is within that margin. Signs are counted likewise. A percentage is null where the mean size is within the margin. Agreement between methods doesn't show that they're right.", "quantities": [{"quantity": "the mean over cells of the level (+1/−1) between a cell's lowest forms, with H⁻ alone at −1, from the conduction edge, in eV", "methods_and_checks": [{"for": ["Ga₂O₃, in cells of 180 atoms, cooled at 10 K/ps"], "about": "Plane-wave PAW DFT, in periodic amorphous cells of about 72 metal atoms that a learned potential quenched and r²SCAN relaxed. r²SCAN found the structures, and the hybrids are single points there. DD-PBE0 has 1/ε∞ of exact exchange, and HISS is a double range-separated hybrid. \"HSE06, relaxed\" is no single point, but has each structure converged again in HSE06. The hybrids ran only at each cell's weightiest sites and saddles, of which there are mostly 10 to 25. The film wasn't annealed about the proton. At −1, H may be H⁻ on metal, or a hydroxyl beside two electrons that metals trap, which in In–Ga–Zn oxides is usually the lower. The methods share their cells, so they can agree on a difference that is only the cells' scatter, and the margin is only about one standard error of a difference. A formation energy has the Fermi level at the same method's conduction edge, with the atoms at rest, counts O from ½O₂ and H from ½H₂, and has Kumagai and Oba's correction for a charge's images, as the mean over the cell's converged structures at that charge. The level is the Fermi level at which the lowest forms that were found at the two charges tie, wherever they lie in the cell. It's counted from that edge, so one in the gap is negative. We found no measured thermodynamic level or formation energy of this defect in an amorphous film, so those and their trends with composition are unchecked. r²SCAN and HSE06 make H a shallow donor in crystalline ZnO, In₂O₃ and β-Ga₂O₃, as H or muonium is observed to be, while DD-PBE0 and HISS put its (+1/−1) level 0.3 eV under β-Ga₂O₃'s conduction edge. In dense amorphous InGaZnO₄ each method makes the lowest H⁺ stabler than the lowest H⁻ up to the conduction edge, in all eight cells, and in HSE06 no neutral atom was stable at any of 58 sites, as measured carriers and muons imply. A hydroxyl beside two trapped electrons, which was searched after that check, is stabler than the cell's lowest H⁺ at the edge in one of them in DD-PBE0 and HISS, and in none in r²SCAN or HSE06. With no bar set, H⁻'s filled level there (at the 50 or so sites where it stood out from the valence band) was on average 27% shallower in HSE06 than a measured state that grows with H but may be OH's, and 3 to 6% deeper in HISS and DD-PBE0. Five of hydrogen's harmonic wavenumbers in crystalline ZnO and In₂O₃ were 5.3% from measured ones in r²SCAN (root mean square, with the stretches' anharmonicity taken out), which just misses our bar of 5%. HSE06's gap of amorphous InGaZnO₄ is 21% under measured ones, and DD-PBE0's and HISS's are 8 to 9% over."}, {"for": ["SnO₂, in cells of 156 atoms, cooled at 30 K/ps"], "about": "Plane-wave PAW DFT, in periodic amorphous cells of 52 to 72 metal atoms that a learned potential quenched and r²SCAN relaxed. r²SCAN found the structures, and the hybrids are single points there. DD-PBE0 has 1/ε∞ of exact exchange, and HISS is a double range-separated hybrid. \"HSE06, relaxed\" is no single point, but has each structure converged again in HSE06. The hybrids ran only at each cell's weightiest sites and saddles, of which there are mostly 10 to 25. The film wasn't annealed about the proton. At −1, H may be H⁻ on metal, or a hydroxyl beside two electrons that metals trap, which in In–Ga–Zn oxides is usually the lower. The methods share their cells, so they can agree on a difference that is only the cells' scatter, and the margin is only about one standard error of a difference. A formation energy has the Fermi level at the same method's conduction edge, with the atoms at rest, counts O from ½O₂ and H from ½H₂, and has Kumagai and Oba's correction for a charge's images, as the mean over the cell's converged structures at that charge. The level is the Fermi level at which the lowest forms that were found at the two charges tie, wherever they lie in the cell. It's counted from that edge, so one in the gap is negative. Nothing that this method gives for defects in this film has been checked against measurements. Against six measured amorphous oxides with Sn or Mg, HSE06's gaps were on average 31% too narrow, and HISS's and DD-PBE0's 12 and 15% off (root mean squares). What follows is of the same method in oxides of In, Ga and Zn alone. We found no measured thermodynamic level or formation energy of this defect in an amorphous film, so those and their trends with composition are unchecked. r²SCAN and HSE06 make H a shallow donor in crystalline ZnO, In₂O₃ and β-Ga₂O₃, as H or muonium is observed to be, while DD-PBE0 and HISS put its (+1/−1) level 0.3 eV under β-Ga₂O₃'s conduction edge. In dense amorphous InGaZnO₄ each method makes the lowest H⁺ stabler than the lowest H⁻ up to the conduction edge, in all eight cells, and in HSE06 no neutral atom was stable at any of 58 sites, as measured carriers and muons imply. A hydroxyl beside two trapped electrons, which was searched after that check, is stabler than the cell's lowest H⁺ at the edge in one of them in DD-PBE0 and HISS, and in none in r²SCAN or HSE06. With no bar set, H⁻'s filled level there (at the 50 or so sites where it stood out from the valence band) was on average 27% shallower in HSE06 than a measured state that grows with H but may be OH's, and 3 to 6% deeper in HISS and DD-PBE0. Five of hydrogen's harmonic wavenumbers in crystalline ZnO and In₂O₃ were 5.3% from measured ones in r²SCAN (root mean square, with the stretches' anharmonicity taken out), which just misses our bar of 5%. HSE06's gap of amorphous InGaZnO₄ is 21% under measured ones, and DD-PBE0's and HISS's are 8 to 9% over."}], "members": [{"member": "Ga₂O₃, in cells of 180 atoms, cooled at 10 K/ps", "note": "8 cells have it, and the standard error is about 0.06. In one of those cells a low site came from another search, which did anneal the film.", "r²SCAN": 0.37, "HSE06": 0.16, "DD-PBE0": -0.38, "HISS": -0.24, "HSE06, relaxed": 0.13}, {"member": "SnO₂, in cells of 156 atoms, cooled at 30 K/ps", "note": "6 cells have it, and the standard error is about 0.03.", "r²SCAN": 1.4, "HSE06": 1.29, "DD-PBE0": 0.95, "HISS": 0.93, "HSE06, relaxed": 1.23}], "agreement": {"margin": 0.09, "all methods": {"on_each_member's_sign": {"agree": 1, "disagree": 1}, "on_each_pair's_order": {"agree": 1, "disagree": 0}}, "HSE06 against r²SCAN": {"on_each_member's_sign": {"agree": 2, "disagree": 0}, "on_each_pair's_order": {"agree": 1, "disagree": 0}, "mean_difference": -0.16, "mean_absolute_difference_as_percent_of_the_mean_size": 18.1, "mean_absolute_difference_in_changes_between_members_as_percent_of_their_mean_size": 9.7}, "DD-PBE0 against r²SCAN": {"on_each_member's_sign": {"agree": 1, "disagree": 1}, "on_each_pair's_order": {"agree": 1, "disagree": 0}, "mean_difference": -0.6, "mean_absolute_difference_as_percent_of_the_mean_size": 67.8, "mean_absolute_difference_in_changes_between_members_as_percent_of_their_mean_size": 29.1}, "HISS against r²SCAN": {"on_each_member's_sign": {"agree": 1, "disagree": 1}, "on_each_pair's_order": {"agree": 1, "disagree": 0}, "mean_difference": -0.54, "mean_absolute_difference_as_percent_of_the_mean_size": 61.0, "mean_absolute_difference_in_changes_between_members_as_percent_of_their_mean_size": 13.6}, "HSE06, relaxed against r²SCAN": {"on_each_member's_sign": {"agree": 2, "disagree": 0}, "on_each_pair's_order": {"agree": 1, "disagree": 0}, "mean_difference": -0.205, "mean_absolute_difference_as_percent_of_the_mean_size": 23.2, "mean_absolute_difference_in_changes_between_members_as_percent_of_their_mean_size": 6.8}}}, {"quantity": "the mean over cells of the level (+1/−1) between a cell's lowest forms, with the lower of H⁻ and a hydroxyl beside two trapped electrons, from the conduction edge, in eV", "methods_and_checks": [{"for": ["Ga₂O₃, in cells of 180 atoms, cooled at 10 K/ps"], "about": "Plane-wave PAW DFT, in periodic amorphous cells of about 72 metal atoms that a learned potential quenched and r²SCAN relaxed. r²SCAN found the structures, and the hybrids are single points there. DD-PBE0 has 1/ε∞ of exact exchange, and HISS is a double range-separated hybrid. \"HSE06, relaxed\" is no single point, but has each structure converged again in HSE06. The hybrids ran only at each cell's weightiest sites and saddles, of which there are mostly 10 to 25. The film wasn't annealed about the proton. At −1, H may be H⁻ on metal, or a hydroxyl beside two electrons that metals trap, which in In–Ga–Zn oxides is usually the lower. The methods share their cells, so they can agree on a difference that is only the cells' scatter, and the margin is only about one standard error of a difference. A formation energy has the Fermi level at the same method's conduction edge, with the atoms at rest, counts O from ½O₂ and H from ½H₂, and has Kumagai and Oba's correction for a charge's images, as the mean over the cell's converged structures at that charge. The level is the Fermi level at which the lowest forms that were found at the two charges tie, wherever they lie in the cell. It's counted from that edge, so one in the gap is negative. At −1, H was also searched throughout the cell as a hydroxyl beside two electrons that metals trap, mostly by drawing two metals together as the O between them made way. That search was at (¼, ¼, ¼), and passed over any form whose undoing left the glass itself lower. Each such form has its own correction for images. It had no hops, so how fast it arises is unknown. We found no measured thermodynamic level or formation energy of this defect in an amorphous film, so those and their trends with composition are unchecked. r²SCAN and HSE06 make H a shallow donor in crystalline ZnO, In₂O₃ and β-Ga₂O₃, as H or muonium is observed to be, while DD-PBE0 and HISS put its (+1/−1) level 0.3 eV under β-Ga₂O₃'s conduction edge. In dense amorphous InGaZnO₄ each method makes the lowest H⁺ stabler than the lowest H⁻ up to the conduction edge, in all eight cells, and in HSE06 no neutral atom was stable at any of 58 sites, as measured carriers and muons imply. A hydroxyl beside two trapped electrons, which was searched after that check, is stabler than the cell's lowest H⁺ at the edge in one of them in DD-PBE0 and HISS, and in none in r²SCAN or HSE06. With no bar set, H⁻'s filled level there (at the 50 or so sites where it stood out from the valence band) was on average 27% shallower in HSE06 than a measured state that grows with H but may be OH's, and 3 to 6% deeper in HISS and DD-PBE0. Five of hydrogen's harmonic wavenumbers in crystalline ZnO and In₂O₃ were 5.3% from measured ones in r²SCAN (root mean square, with the stretches' anharmonicity taken out), which just misses our bar of 5%. HSE06's gap of amorphous InGaZnO₄ is 21% under measured ones, and DD-PBE0's and HISS's are 8 to 9% over."}, {"for": ["SnO₂, in cells of 156 atoms, cooled at 30 K/ps"], "about": "Plane-wave PAW DFT, in periodic amorphous cells of 52 to 72 metal atoms that a learned potential quenched and r²SCAN relaxed. r²SCAN found the structures, and the hybrids are single points there. DD-PBE0 has 1/ε∞ of exact exchange, and HISS is a double range-separated hybrid. \"HSE06, relaxed\" is no single point, but has each structure converged again in HSE06. The hybrids ran only at each cell's weightiest sites and saddles, of which there are mostly 10 to 25. The film wasn't annealed about the proton. At −1, H may be H⁻ on metal, or a hydroxyl beside two electrons that metals trap, which in In–Ga–Zn oxides is usually the lower. The methods share their cells, so they can agree on a difference that is only the cells' scatter, and the margin is only about one standard error of a difference. A formation energy has the Fermi level at the same method's conduction edge, with the atoms at rest, counts O from ½O₂ and H from ½H₂, and has Kumagai and Oba's correction for a charge's images, as the mean over the cell's converged structures at that charge. The level is the Fermi level at which the lowest forms that were found at the two charges tie, wherever they lie in the cell. It's counted from that edge, so one in the gap is negative. At −1, H was also searched throughout the cell as a hydroxyl beside two electrons that metals trap, mostly by drawing two metals together as the O between them made way, or by making room for a lone pair on any Sn, Sb or Ge. That search was at (¼, ¼, ¼), and passed over any form whose undoing left the glass itself lower. Each such form has its own correction for images. It had no hops, so how fast it arises is unknown. Nothing that this method gives for defects in this film has been checked against measurements. Against six measured amorphous oxides with Sn or Mg, HSE06's gaps were on average 31% too narrow, and HISS's and DD-PBE0's 12 and 15% off (root mean squares). What follows is of the same method in oxides of In, Ga and Zn alone. We found no measured thermodynamic level or formation energy of this defect in an amorphous film, so those and their trends with composition are unchecked. r²SCAN and HSE06 make H a shallow donor in crystalline ZnO, In₂O₃ and β-Ga₂O₃, as H or muonium is observed to be, while DD-PBE0 and HISS put its (+1/−1) level 0.3 eV under β-Ga₂O₃'s conduction edge. In dense amorphous InGaZnO₄ each method makes the lowest H⁺ stabler than the lowest H⁻ up to the conduction edge, in all eight cells, and in HSE06 no neutral atom was stable at any of 58 sites, as measured carriers and muons imply. A hydroxyl beside two trapped electrons, which was searched after that check, is stabler than the cell's lowest H⁺ at the edge in one of them in DD-PBE0 and HISS, and in none in r²SCAN or HSE06. With no bar set, H⁻'s filled level there (at the 50 or so sites where it stood out from the valence band) was on average 27% shallower in HSE06 than a measured state that grows with H but may be OH's, and 3 to 6% deeper in HISS and DD-PBE0. Five of hydrogen's harmonic wavenumbers in crystalline ZnO and In₂O₃ were 5.3% from measured ones in r²SCAN (root mean square, with the stretches' anharmonicity taken out), which just misses our bar of 5%. HSE06's gap of amorphous InGaZnO₄ is 21% under measured ones, and DD-PBE0's and HISS's are 8 to 9% over."}], "members": [{"member": "Ga₂O₃, in cells of 180 atoms, cooled at 10 K/ps", "note": "8 cells have it, and the standard error is about 0.06. In one of those cells a low site came from another search, which did anneal the film.", "r²SCAN": 0.24, "HSE06": 0.01, "DD-PBE0": -0.51, "HISS": -0.33, "HSE06, relaxed": -0.02}, {"member": "SnO₂, in cells of 156 atoms, cooled at 30 K/ps", "note": "6 cells have it, and the standard error is about 0.06. In 2 of those cells it rests on a trap that is shallow in r²SCAN, and half or more of such forms ionised in a larger cell of an In–Ga–Zn oxide.", "r²SCAN": 0.77, "HSE06": 0.65, "DD-PBE0": 0.32, "HISS": 0.37, "HSE06, relaxed": 0.6}], "agreement": {"margin": 0.08, "all methods": {"on_each_member's_sign": {"agree": 1, "disagree": 1}, "on_each_pair's_order": {"agree": 1, "disagree": 0}}, "HSE06 against r²SCAN": {"on_each_member's_sign": {"agree": 1, "disagree": 0, "too_close_to_tell": 1}, "on_each_pair's_order": {"agree": 1, "disagree": 0}, "mean_difference": -0.175, "mean_absolute_difference_as_percent_of_the_mean_size": 34.7, "mean_absolute_difference_in_changes_between_members_as_percent_of_their_mean_size": 20.8}, "DD-PBE0 against r²SCAN": {"on_each_member's_sign": {"agree": 1, "disagree": 1}, "on_each_pair's_order": {"agree": 1, "disagree": 0}, "mean_difference": -0.6, "mean_absolute_difference_as_percent_of_the_mean_size": 118.8, "mean_absolute_difference_in_changes_between_members_as_percent_of_their_mean_size": 56.6}, "HISS against r²SCAN": {"on_each_member's_sign": {"agree": 1, "disagree": 1}, "on_each_pair's_order": {"agree": 1, "disagree": 0}, "mean_difference": -0.485, "mean_absolute_difference_as_percent_of_the_mean_size": 96.0, "mean_absolute_difference_in_changes_between_members_as_percent_of_their_mean_size": 32.1}, "HSE06, relaxed against r²SCAN": {"on_each_member's_sign": {"agree": 1, "disagree": 0, "too_close_to_tell": 1}, "on_each_pair's_order": {"agree": 1, "disagree": 0}, "mean_difference": -0.215, "mean_absolute_difference_as_percent_of_the_mean_size": 42.6, "mean_absolute_difference_in_changes_between_members_as_percent_of_their_mean_size": 17.0}}}, {"quantity": "the mean over cells of a cell's lowest formation energy at charge +1, with the Fermi level at the conduction edge, in eV", "methods_and_checks": [{"for": ["Ga₂O₃, in cells of 180 atoms, cooled at 10 K/ps"], "about": "Plane-wave PAW DFT, in periodic amorphous cells of about 72 metal atoms that a learned potential quenched and r²SCAN relaxed. r²SCAN found the structures, and the hybrids are single points there. DD-PBE0 has 1/ε∞ of exact exchange, and HISS is a double range-separated hybrid. \"HSE06, relaxed\" is no single point, but has each structure converged again in HSE06. The hybrids ran only at each cell's weightiest sites and saddles, of which there are mostly 10 to 25. The film wasn't annealed about the proton. At −1, H may be H⁻ on metal, or a hydroxyl beside two electrons that metals trap, which in In–Ga–Zn oxides is usually the lower. The methods share their cells, so they can agree on a difference that is only the cells' scatter, and the margin is only about one standard error of a difference. A formation energy has the Fermi level at the same method's conduction edge, with the atoms at rest, counts O from ½O₂ and H from ½H₂, and has Kumagai and Oba's correction for a charge's images, as the mean over the cell's converged structures at that charge. The level is the Fermi level at which the lowest forms that were found at the two charges tie, wherever they lie in the cell. It's counted from that edge, so one in the gap is negative. We found no measured thermodynamic level or formation energy of this defect in an amorphous film, so those and their trends with composition are unchecked. r²SCAN and HSE06 make H a shallow donor in crystalline ZnO, In₂O₃ and β-Ga₂O₃, as H or muonium is observed to be, while DD-PBE0 and HISS put its (+1/−1) level 0.3 eV under β-Ga₂O₃'s conduction edge. In dense amorphous InGaZnO₄ each method makes the lowest H⁺ stabler than the lowest H⁻ up to the conduction edge, in all eight cells, and in HSE06 no neutral atom was stable at any of 58 sites, as measured carriers and muons imply. A hydroxyl beside two trapped electrons, which was searched after that check, is stabler than the cell's lowest H⁺ at the edge in one of them in DD-PBE0 and HISS, and in none in r²SCAN or HSE06. With no bar set, H⁻'s filled level there (at the 50 or so sites where it stood out from the valence band) was on average 27% shallower in HSE06 than a measured state that grows with H but may be OH's, and 3 to 6% deeper in HISS and DD-PBE0. Five of hydrogen's harmonic wavenumbers in crystalline ZnO and In₂O₃ were 5.3% from measured ones in r²SCAN (root mean square, with the stretches' anharmonicity taken out), which just misses our bar of 5%. HSE06's gap of amorphous InGaZnO₄ is 21% under measured ones, and DD-PBE0's and HISS's are 8 to 9% over."}, {"for": ["SnO₂, in cells of 156 atoms, cooled at 30 K/ps"], "about": "Plane-wave PAW DFT, in periodic amorphous cells of 52 to 72 metal atoms that a learned potential quenched and r²SCAN relaxed. r²SCAN found the structures, and the hybrids are single points there. DD-PBE0 has 1/ε∞ of exact exchange, and HISS is a double range-separated hybrid. \"HSE06, relaxed\" is no single point, but has each structure converged again in HSE06. The hybrids ran only at each cell's weightiest sites and saddles, of which there are mostly 10 to 25. The film wasn't annealed about the proton. At −1, H may be H⁻ on metal, or a hydroxyl beside two electrons that metals trap, which in In–Ga–Zn oxides is usually the lower. The methods share their cells, so they can agree on a difference that is only the cells' scatter, and the margin is only about one standard error of a difference. A formation energy has the Fermi level at the same method's conduction edge, with the atoms at rest, counts O from ½O₂ and H from ½H₂, and has Kumagai and Oba's correction for a charge's images, as the mean over the cell's converged structures at that charge. The level is the Fermi level at which the lowest forms that were found at the two charges tie, wherever they lie in the cell. It's counted from that edge, so one in the gap is negative. Nothing that this method gives for defects in this film has been checked against measurements. Against six measured amorphous oxides with Sn or Mg, HSE06's gaps were on average 31% too narrow, and HISS's and DD-PBE0's 12 and 15% off (root mean squares). What follows is of the same method in oxides of In, Ga and Zn alone. We found no measured thermodynamic level or formation energy of this defect in an amorphous film, so those and their trends with composition are unchecked. r²SCAN and HSE06 make H a shallow donor in crystalline ZnO, In₂O₃ and β-Ga₂O₃, as H or muonium is observed to be, while DD-PBE0 and HISS put its (+1/−1) level 0.3 eV under β-Ga₂O₃'s conduction edge. In dense amorphous InGaZnO₄ each method makes the lowest H⁺ stabler than the lowest H⁻ up to the conduction edge, in all eight cells, and in HSE06 no neutral atom was stable at any of 58 sites, as measured carriers and muons imply. A hydroxyl beside two trapped electrons, which was searched after that check, is stabler than the cell's lowest H⁺ at the edge in one of them in DD-PBE0 and HISS, and in none in r²SCAN or HSE06. With no bar set, H⁻'s filled level there (at the 50 or so sites where it stood out from the valence band) was on average 27% shallower in HSE06 than a measured state that grows with H but may be OH's, and 3 to 6% deeper in HISS and DD-PBE0. Five of hydrogen's harmonic wavenumbers in crystalline ZnO and In₂O₃ were 5.3% from measured ones in r²SCAN (root mean square, with the stretches' anharmonicity taken out), which just misses our bar of 5%. HSE06's gap of amorphous InGaZnO₄ is 21% under measured ones, and DD-PBE0's and HISS's are 8 to 9% over."}], "members": [{"member": "Ga₂O₃, in cells of 180 atoms, cooled at 10 K/ps", "note": "8 cells have it, and the standard error is about 0.06. In one of those cells a low site came from another search, which did anneal the film.", "r²SCAN": -0.42, "HSE06": -0.19, "DD-PBE0": 0.3, "HISS": 0.1, "HSE06, relaxed": -0.16}, {"member": "SnO₂, in cells of 156 atoms, cooled at 30 K/ps", "note": "6 cells have it, and the standard error is about 0.05.", "r²SCAN": -1.98, "HSE06": -1.87, "DD-PBE0": -1.54, "HISS": -1.61, "HSE06, relaxed": -1.82}], "agreement": {"margin": 0.09, "all methods": {"on_each_member's_sign": {"agree": 1, "disagree": 1}, "on_each_pair's_order": {"agree": 1, "disagree": 0}}, "HSE06 against r²SCAN": {"on_each_member's_sign": {"agree": 2, "disagree": 0}, "on_each_pair's_order": {"agree": 1, "disagree": 0}, "mean_difference": 0.17, "mean_absolute_difference_as_percent_of_the_mean_size": 14.2, "mean_absolute_difference_in_changes_between_members_as_percent_of_their_mean_size": 7.7}, "DD-PBE0 against r²SCAN": {"on_each_member's_sign": {"agree": 1, "disagree": 1}, "on_each_pair's_order": {"agree": 1, "disagree": 0}, "mean_difference": 0.58, "mean_absolute_difference_as_percent_of_the_mean_size": 48.3, "mean_absolute_difference_in_changes_between_members_as_percent_of_their_mean_size": 17.9}, "HISS against r²SCAN": {"on_each_member's_sign": {"agree": 1, "disagree": 1}, "on_each_pair's_order": {"agree": 1, "disagree": 0}, "mean_difference": 0.445, "mean_absolute_difference_as_percent_of_the_mean_size": 37.1, "mean_absolute_difference_in_changes_between_members_as_percent_of_their_mean_size": 9.6}, "HSE06, relaxed against r²SCAN": {"on_each_member's_sign": {"agree": 2, "disagree": 0}, "on_each_pair's_order": {"agree": 1, "disagree": 0}, "mean_difference": 0.21, "mean_absolute_difference_as_percent_of_the_mean_size": 17.5, "mean_absolute_difference_in_changes_between_members_as_percent_of_their_mean_size": 6.4}}}, {"quantity": "the mean over cells of a cell's lowest formation energy at charge −1 as H⁻, with the Fermi level at the conduction edge, in eV", "methods_and_checks": [{"for": ["Ga₂O₃, in cells of 180 atoms, cooled at 10 K/ps"], "about": "Plane-wave PAW DFT, in periodic amorphous cells of about 72 metal atoms that a learned potential quenched and r²SCAN relaxed. r²SCAN found the structures, and the hybrids are single points there. DD-PBE0 has 1/ε∞ of exact exchange, and HISS is a double range-separated hybrid. \"HSE06, relaxed\" is no single point, but has each structure converged again in HSE06. The hybrids ran only at each cell's weightiest sites and saddles, of which there are mostly 10 to 25. The film wasn't annealed about the proton. At −1, H may be H⁻ on metal, or a hydroxyl beside two electrons that metals trap, which in In–Ga–Zn oxides is usually the lower. The methods share their cells, so they can agree on a difference that is only the cells' scatter, and the margin is only about one standard error of a difference. A formation energy has the Fermi level at the same method's conduction edge, with the atoms at rest, counts O from ½O₂ and H from ½H₂, and has Kumagai and Oba's correction for a charge's images, as the mean over the cell's converged structures at that charge. The level is the Fermi level at which the lowest forms that were found at the two charges tie, wherever they lie in the cell. It's counted from that edge, so one in the gap is negative. We found no measured thermodynamic level or formation energy of this defect in an amorphous film, so those and their trends with composition are unchecked. r²SCAN and HSE06 make H a shallow donor in crystalline ZnO, In₂O₃ and β-Ga₂O₃, as H or muonium is observed to be, while DD-PBE0 and HISS put its (+1/−1) level 0.3 eV under β-Ga₂O₃'s conduction edge. In dense amorphous InGaZnO₄ each method makes the lowest H⁺ stabler than the lowest H⁻ up to the conduction edge, in all eight cells, and in HSE06 no neutral atom was stable at any of 58 sites, as measured carriers and muons imply. A hydroxyl beside two trapped electrons, which was searched after that check, is stabler than the cell's lowest H⁺ at the edge in one of them in DD-PBE0 and HISS, and in none in r²SCAN or HSE06. With no bar set, H⁻'s filled level there (at the 50 or so sites where it stood out from the valence band) was on average 27% shallower in HSE06 than a measured state that grows with H but may be OH's, and 3 to 6% deeper in HISS and DD-PBE0. Five of hydrogen's harmonic wavenumbers in crystalline ZnO and In₂O₃ were 5.3% from measured ones in r²SCAN (root mean square, with the stretches' anharmonicity taken out), which just misses our bar of 5%. HSE06's gap of amorphous InGaZnO₄ is 21% under measured ones, and DD-PBE0's and HISS's are 8 to 9% over."}, {"for": ["SnO₂, in cells of 156 atoms, cooled at 30 K/ps"], "about": "Plane-wave PAW DFT, in periodic amorphous cells of 52 to 72 metal atoms that a learned potential quenched and r²SCAN relaxed. r²SCAN found the structures, and the hybrids are single points there. DD-PBE0 has 1/ε∞ of exact exchange, and HISS is a double range-separated hybrid. \"HSE06, relaxed\" is no single point, but has each structure converged again in HSE06. The hybrids ran only at each cell's weightiest sites and saddles, of which there are mostly 10 to 25. The film wasn't annealed about the proton. At −1, H may be H⁻ on metal, or a hydroxyl beside two electrons that metals trap, which in In–Ga–Zn oxides is usually the lower. The methods share their cells, so they can agree on a difference that is only the cells' scatter, and the margin is only about one standard error of a difference. A formation energy has the Fermi level at the same method's conduction edge, with the atoms at rest, counts O from ½O₂ and H from ½H₂, and has Kumagai and Oba's correction for a charge's images, as the mean over the cell's converged structures at that charge. The level is the Fermi level at which the lowest forms that were found at the two charges tie, wherever they lie in the cell. It's counted from that edge, so one in the gap is negative. Nothing that this method gives for defects in this film has been checked against measurements. Against six measured amorphous oxides with Sn or Mg, HSE06's gaps were on average 31% too narrow, and HISS's and DD-PBE0's 12 and 15% off (root mean squares). What follows is of the same method in oxides of In, Ga and Zn alone. We found no measured thermodynamic level or formation energy of this defect in an amorphous film, so those and their trends with composition are unchecked. r²SCAN and HSE06 make H a shallow donor in crystalline ZnO, In₂O₃ and β-Ga₂O₃, as H or muonium is observed to be, while DD-PBE0 and HISS put its (+1/−1) level 0.3 eV under β-Ga₂O₃'s conduction edge. In dense amorphous InGaZnO₄ each method makes the lowest H⁺ stabler than the lowest H⁻ up to the conduction edge, in all eight cells, and in HSE06 no neutral atom was stable at any of 58 sites, as measured carriers and muons imply. A hydroxyl beside two trapped electrons, which was searched after that check, is stabler than the cell's lowest H⁺ at the edge in one of them in DD-PBE0 and HISS, and in none in r²SCAN or HSE06. With no bar set, H⁻'s filled level there (at the 50 or so sites where it stood out from the valence band) was on average 27% shallower in HSE06 than a measured state that grows with H but may be OH's, and 3 to 6% deeper in HISS and DD-PBE0. Five of hydrogen's harmonic wavenumbers in crystalline ZnO and In₂O₃ were 5.3% from measured ones in r²SCAN (root mean square, with the stretches' anharmonicity taken out), which just misses our bar of 5%. HSE06's gap of amorphous InGaZnO₄ is 21% under measured ones, and DD-PBE0's and HISS's are 8 to 9% over."}], "members": [{"member": "Ga₂O₃, in cells of 180 atoms, cooled at 10 K/ps", "note": "8 cells have it, and the standard error is about 0.09. In one of those cells a low site came from another search, which did anneal the film.", "r²SCAN": 0.32, "HSE06": 0.12, "DD-PBE0": -0.46, "HISS": -0.39, "HSE06, relaxed": 0.09}, {"member": "SnO₂, in cells of 156 atoms, cooled at 30 K/ps", "note": "6 cells have it, and the standard error is about 0.10.", "r²SCAN": 0.83, "HSE06": 0.71, "DD-PBE0": 0.35, "HISS": 0.25, "HSE06, relaxed": 0.64}], "agreement": {"margin": 0.14, "all methods": {"on_each_member's_sign": {"agree": 1, "disagree": 1}, "on_each_pair's_order": {"agree": 1, "disagree": 0}}, "HSE06 against r²SCAN": {"on_each_member's_sign": {"agree": 1, "disagree": 0, "too_close_to_tell": 1}, "on_each_pair's_order": {"agree": 1, "disagree": 0}, "mean_difference": -0.16, "mean_absolute_difference_as_percent_of_the_mean_size": 27.8, "mean_absolute_difference_in_changes_between_members_as_percent_of_their_mean_size": 15.7}, "DD-PBE0 against r²SCAN": {"on_each_member's_sign": {"agree": 1, "disagree": 1}, "on_each_pair's_order": {"agree": 1, "disagree": 0}, "mean_difference": -0.63, "mean_absolute_difference_as_percent_of_the_mean_size": 109.6, "mean_absolute_difference_in_changes_between_members_as_percent_of_their_mean_size": 58.8}, "HISS against r²SCAN": {"on_each_member's_sign": {"agree": 1, "disagree": 1}, "on_each_pair's_order": {"agree": 1, "disagree": 0}, "mean_difference": -0.645, "mean_absolute_difference_as_percent_of_the_mean_size": 112.2, "mean_absolute_difference_in_changes_between_members_as_percent_of_their_mean_size": 25.5}, "HSE06, relaxed against r²SCAN": {"on_each_member's_sign": {"agree": 1, "disagree": 0, "too_close_to_tell": 1}, "on_each_pair's_order": {"agree": 1, "disagree": 0}, "mean_difference": -0.21, "mean_absolute_difference_as_percent_of_the_mean_size": 36.5, "mean_absolute_difference_in_changes_between_members_as_percent_of_their_mean_size": 7.8}}}, {"quantity": "the mean over cells of the long-range barrier at charge +1, in eV", "methods_and_checks": [{"for": ["Ga₂O₃, in cells of 180 atoms, cooled at 10 K/ps"], "about": "Plane-wave PAW DFT, in periodic amorphous cells of about 72 metal atoms that a learned potential quenched and r²SCAN relaxed. r²SCAN found the structures, and the hybrids are single points there. DD-PBE0 has 1/ε∞ of exact exchange, and HISS is a double range-separated hybrid. \"HSE06, relaxed\" is no single point, but has each structure converged again in HSE06. The hybrids ran only at each cell's weightiest sites and saddles, of which there are mostly 10 to 25. The film wasn't annealed about the proton. At −1, H may be H⁻ on metal, or a hydroxyl beside two electrons that metals trap, which in In–Ga–Zn oxides is usually the lower. The methods share their cells, so they can agree on a difference that is only the cells' scatter, and the margin is only about one standard error of a difference. D is the diffusivity of one defect of charge +1 on a cell's network of hops, and the barrier is that of the lowest way across it. D at the edge is for the Fermi level at the conduction edge, if the proton freely becomes the cell's lowest hydride or, where that was searched, its lowest hydroxyl beside two trapped electrons, which are assumed not to move. It counts H's own three modes in each. A hydride can in fact hop, which may raise it by several decades where the (+1/−1) level is in the gap, while a lower form at −1 would lower it. For H⁺ in crystalline In₂O₃, HSE06's diffusivity at 450 °C was 6 times the measured one, within our bar of 30 times, but its activation energy was 44% (0.21 eV) too high, which misses our bar of 25%. In amorphous InGaZnO₄, HSE06's diffusivity (a geometric mean of eight cells) was off from four measured ones by a factor of 12 (from the logarithms' root mean square), within the bar of 30, being about 12 times too low at 100 °C and 19 times too high at 400. Its activation energy was 54% (0.44 eV) over the slope through those four, which misses the bar of 25%, and the other methods' were 46 to 68% over. The search was widened after the first comparison, in which HSE06 had a factor of 14 and 61%. The four are from one study, by way of a later paper's figure, of films rich in H whose ratio we took to be 1:1:1, and don't lie on one line: deuterium's slope up to 200 °C is 0.89 eV, and H's from 300 °C is 1.29. In crystalline ZnO, where we set no bar as measured slopes disagree, HSE06's diffusivity at 300 °C was about 85 times two measured ones, which traps may lower. Models of films' anneals and transistors' drift that were built on like calculations have missed their tests against measurements."}, {"for": ["SnO₂, in cells of 156 atoms, cooled at 30 K/ps"], "about": "Plane-wave PAW DFT, in periodic amorphous cells of 52 to 72 metal atoms that a learned potential quenched and r²SCAN relaxed. r²SCAN found the structures, and the hybrids are single points there. DD-PBE0 has 1/ε∞ of exact exchange, and HISS is a double range-separated hybrid. \"HSE06, relaxed\" is no single point, but has each structure converged again in HSE06. The hybrids ran only at each cell's weightiest sites and saddles, of which there are mostly 10 to 25. The film wasn't annealed about the proton. At −1, H may be H⁻ on metal, or a hydroxyl beside two electrons that metals trap, which in In–Ga–Zn oxides is usually the lower. The methods share their cells, so they can agree on a difference that is only the cells' scatter, and the margin is only about one standard error of a difference. D is the diffusivity of one defect of charge +1 on a cell's network of hops, and the barrier is that of the lowest way across it. D at the edge is for the Fermi level at the conduction edge, if the proton freely becomes the cell's lowest hydride or, where that was searched, its lowest hydroxyl beside two trapped electrons, which are assumed not to move. It counts H's own three modes in each. A hydride can in fact hop, which may raise it by several decades where the (+1/−1) level is in the gap, while a lower form at −1 would lower it. Nothing that this method gives for defects in this film has been checked against measurements. Against six measured amorphous oxides with Sn or Mg, HSE06's gaps were on average 31% too narrow, and HISS's and DD-PBE0's 12 and 15% off (root mean squares). What follows is of the same method in oxides of In, Ga and Zn alone. For H⁺ in crystalline In₂O₃, HSE06's diffusivity at 450 °C was 6 times the measured one, within our bar of 30 times, but its activation energy was 44% (0.21 eV) too high, which misses our bar of 25%. In amorphous InGaZnO₄, HSE06's diffusivity (a geometric mean of eight cells) was off from four measured ones by a factor of 12 (from the logarithms' root mean square), within the bar of 30, being about 12 times too low at 100 °C and 19 times too high at 400. Its activation energy was 54% (0.44 eV) over the slope through those four, which misses the bar of 25%, and the other methods' were 46 to 68% over. The search was widened after the first comparison, in which HSE06 had a factor of 14 and 61%. The four are from one study, by way of a later paper's figure, of films rich in H whose ratio we took to be 1:1:1, and don't lie on one line: deuterium's slope up to 200 °C is 0.89 eV, and H's from 300 °C is 1.29. In crystalline ZnO, where we set no bar as measured slopes disagree, HSE06's diffusivity at 300 °C was about 85 times two measured ones, which traps may lower. Models of films' anneals and transistors' drift that were built on like calculations have missed their tests against measurements."}], "members": [{"member": "Ga₂O₃, in cells of 180 atoms, cooled at 10 K/ps", "note": "8 cells have it, and the standard error is about 0.07. In one of those cells a low site came from another search, which did anneal the film.", "r²SCAN": 1.3, "HSE06": 1.31, "DD-PBE0": 1.35, "HISS": 1.45, "HSE06, relaxed": 1.31}, {"member": "SnO₂, in cells of 156 atoms, cooled at 30 K/ps", "note": "6 cells have it, and the standard error is about 0.08.", "r²SCAN": 1.31, "HSE06": 1.32, "DD-PBE0": 1.33, "HISS": 1.41, "HSE06, relaxed": 1.32}], "agreement": {"margin": 0.11, "all methods": {"on_each_member's_sign": {"agree": 2, "disagree": 0}, "on_each_pair's_order": {"agree": 0, "disagree": 0, "too_close_to_tell": 1}}, "HSE06 against r²SCAN": {"on_each_member's_sign": {"agree": 2, "disagree": 0}, "on_each_pair's_order": {"agree": 0, "disagree": 0, "too_close_to_tell": 1}, "mean_difference": 0.01, "mean_absolute_difference_as_percent_of_the_mean_size": 0.8, "mean_absolute_difference_in_changes_between_members_as_percent_of_their_mean_size": null}, "DD-PBE0 against r²SCAN": {"on_each_member's_sign": {"agree": 2, "disagree": 0}, "on_each_pair's_order": {"agree": 0, "disagree": 0, "too_close_to_tell": 1}, "mean_difference": 0.035, "mean_absolute_difference_as_percent_of_the_mean_size": 2.7, "mean_absolute_difference_in_changes_between_members_as_percent_of_their_mean_size": null}, "HISS against r²SCAN": {"on_each_member's_sign": {"agree": 2, "disagree": 0}, "on_each_pair's_order": {"agree": 0, "disagree": 0, "too_close_to_tell": 1}, "mean_difference": 0.125, "mean_absolute_difference_as_percent_of_the_mean_size": 9.6, "mean_absolute_difference_in_changes_between_members_as_percent_of_their_mean_size": null}, "HSE06, relaxed against r²SCAN": {"on_each_member's_sign": {"agree": 2, "disagree": 0}, "on_each_pair's_order": {"agree": 0, "disagree": 0, "too_close_to_tell": 1}, "mean_difference": 0.01, "mean_absolute_difference_as_percent_of_the_mean_size": 0.8, "mean_absolute_difference_in_changes_between_members_as_percent_of_their_mean_size": null}}}, {"quantity": "the mean over cells of the formation energy at charge +1 at the top of the lowest way of hops across a cell, with the Fermi level at the conduction edge, in eV", "methods_and_checks": [{"for": ["Ga₂O₃, in cells of 180 atoms, cooled at 10 K/ps"], "about": "Plane-wave PAW DFT, in periodic amorphous cells of about 72 metal atoms that a learned potential quenched and r²SCAN relaxed. r²SCAN found the structures, and the hybrids are single points there. DD-PBE0 has 1/ε∞ of exact exchange, and HISS is a double range-separated hybrid. \"HSE06, relaxed\" is no single point, but has each structure converged again in HSE06. The hybrids ran only at each cell's weightiest sites and saddles, of which there are mostly 10 to 25. The film wasn't annealed about the proton. At −1, H may be H⁻ on metal, or a hydroxyl beside two electrons that metals trap, which in In–Ga–Zn oxides is usually the lower. The methods share their cells, so they can agree on a difference that is only the cells' scatter, and the margin is only about one standard error of a difference. A formation energy has the Fermi level at the same method's conduction edge, with the atoms at rest, counts O from ½O₂ and H from ½H₂, and has Kumagai and Oba's correction for a charge's images, as the mean over the cell's converged structures at that charge. The level is the Fermi level at which the lowest forms that were found at the two charges tie, wherever they lie in the cell. It's counted from that edge, so one in the gap is negative. For H⁺ in crystalline In₂O₃, HSE06's diffusivity at 450 °C was 6 times the measured one, within our bar of 30 times, but its activation energy was 44% (0.21 eV) too high, which misses our bar of 25%. In amorphous InGaZnO₄, HSE06's diffusivity (a geometric mean of eight cells) was off from four measured ones by a factor of 12 (from the logarithms' root mean square), within the bar of 30, being about 12 times too low at 100 °C and 19 times too high at 400. Its activation energy was 54% (0.44 eV) over the slope through those four, which misses the bar of 25%, and the other methods' were 46 to 68% over. The search was widened after the first comparison, in which HSE06 had a factor of 14 and 61%. The four are from one study, by way of a later paper's figure, of films rich in H whose ratio we took to be 1:1:1, and don't lie on one line: deuterium's slope up to 200 °C is 0.89 eV, and H's from 300 °C is 1.29. In crystalline ZnO, where we set no bar as measured slopes disagree, HSE06's diffusivity at 300 °C was about 85 times two measured ones, which traps may lower. Models of films' anneals and transistors' drift that were built on like calculations have missed their tests against measurements."}, {"for": ["SnO₂, in cells of 156 atoms, cooled at 30 K/ps"], "about": "Plane-wave PAW DFT, in periodic amorphous cells of 52 to 72 metal atoms that a learned potential quenched and r²SCAN relaxed. r²SCAN found the structures, and the hybrids are single points there. DD-PBE0 has 1/ε∞ of exact exchange, and HISS is a double range-separated hybrid. \"HSE06, relaxed\" is no single point, but has each structure converged again in HSE06. The hybrids ran only at each cell's weightiest sites and saddles, of which there are mostly 10 to 25. The film wasn't annealed about the proton. At −1, H may be H⁻ on metal, or a hydroxyl beside two electrons that metals trap, which in In–Ga–Zn oxides is usually the lower. The methods share their cells, so they can agree on a difference that is only the cells' scatter, and the margin is only about one standard error of a difference. A formation energy has the Fermi level at the same method's conduction edge, with the atoms at rest, counts O from ½O₂ and H from ½H₂, and has Kumagai and Oba's correction for a charge's images, as the mean over the cell's converged structures at that charge. The level is the Fermi level at which the lowest forms that were found at the two charges tie, wherever they lie in the cell. It's counted from that edge, so one in the gap is negative. Nothing that this method gives for defects in this film has been checked against measurements. Against six measured amorphous oxides with Sn or Mg, HSE06's gaps were on average 31% too narrow, and HISS's and DD-PBE0's 12 and 15% off (root mean squares). What follows is of the same method in oxides of In, Ga and Zn alone. For H⁺ in crystalline In₂O₃, HSE06's diffusivity at 450 °C was 6 times the measured one, within our bar of 30 times, but its activation energy was 44% (0.21 eV) too high, which misses our bar of 25%. In amorphous InGaZnO₄, HSE06's diffusivity (a geometric mean of eight cells) was off from four measured ones by a factor of 12 (from the logarithms' root mean square), within the bar of 30, being about 12 times too low at 100 °C and 19 times too high at 400. Its activation energy was 54% (0.44 eV) over the slope through those four, which misses the bar of 25%, and the other methods' were 46 to 68% over. The search was widened after the first comparison, in which HSE06 had a factor of 14 and 61%. The four are from one study, by way of a later paper's figure, of films rich in H whose ratio we took to be 1:1:1, and don't lie on one line: deuterium's slope up to 200 °C is 0.89 eV, and H's from 300 °C is 1.29. In crystalline ZnO, where we set no bar as measured slopes disagree, HSE06's diffusivity at 300 °C was about 85 times two measured ones, which traps may lower. Models of films' anneals and transistors' drift that were built on like calculations have missed their tests against measurements."}], "members": [{"member": "Ga₂O₃, in cells of 180 atoms, cooled at 10 K/ps", "note": "8 cells have it, and the standard error is about 0.05. In one of those cells a low site came from another search, which did anneal the film.", "r²SCAN": 0.87, "HSE06": 1.11, "DD-PBE0": 1.65, "HISS": 1.55, "HSE06, relaxed": 1.14}, {"member": "SnO₂, in cells of 156 atoms, cooled at 30 K/ps", "note": "6 cells have it, and the standard error is about 0.06.", "r²SCAN": -0.67, "HSE06": -0.55, "DD-PBE0": -0.21, "HISS": -0.2, "HSE06, relaxed": -0.5}], "agreement": {"margin": 0.09, "all methods": {"on_each_member's_sign": {"agree": 2, "disagree": 0}, "on_each_pair's_order": {"agree": 1, "disagree": 0}}, "HSE06 against r²SCAN": {"on_each_member's_sign": {"agree": 2, "disagree": 0}, "on_each_pair's_order": {"agree": 1, "disagree": 0}, "mean_difference": 0.18, "mean_absolute_difference_as_percent_of_the_mean_size": 23.4, "mean_absolute_difference_in_changes_between_members_as_percent_of_their_mean_size": 7.8}, "DD-PBE0 against r²SCAN": {"on_each_member's_sign": {"agree": 2, "disagree": 0}, "on_each_pair's_order": {"agree": 1, "disagree": 0}, "mean_difference": 0.62, "mean_absolute_difference_as_percent_of_the_mean_size": 80.5, "mean_absolute_difference_in_changes_between_members_as_percent_of_their_mean_size": 20.8}, "HISS against r²SCAN": {"on_each_member's_sign": {"agree": 2, "disagree": 0}, "on_each_pair's_order": {"agree": 1, "disagree": 0}, "mean_difference": 0.575, "mean_absolute_difference_as_percent_of_the_mean_size": 74.7, "mean_absolute_difference_in_changes_between_members_as_percent_of_their_mean_size": 13.6}, "HSE06, relaxed against r²SCAN": {"on_each_member's_sign": {"agree": 2, "disagree": 0}, "on_each_pair's_order": {"agree": 1, "disagree": 0}, "mean_difference": 0.22, "mean_absolute_difference_as_percent_of_the_mean_size": 28.6, "mean_absolute_difference_in_changes_between_members_as_percent_of_their_mean_size": 6.5}}}, {"quantity": "the mean over cells of log10 of D, in cm²/s, at 300 °C", "methods_and_checks": [{"for": ["Ga₂O₃, in cells of 180 atoms, cooled at 10 K/ps"], "about": "Plane-wave PAW DFT, in periodic amorphous cells of about 72 metal atoms that a learned potential quenched and r²SCAN relaxed. r²SCAN found the structures, and the hybrids are single points there. DD-PBE0 has 1/ε∞ of exact exchange, and HISS is a double range-separated hybrid. \"HSE06, relaxed\" is no single point, but has each structure converged again in HSE06. The hybrids ran only at each cell's weightiest sites and saddles, of which there are mostly 10 to 25. The film wasn't annealed about the proton. At −1, H may be H⁻ on metal, or a hydroxyl beside two electrons that metals trap, which in In–Ga–Zn oxides is usually the lower. The methods share their cells, so they can agree on a difference that is only the cells' scatter, and the margin is only about one standard error of a difference. D is the diffusivity of one defect of charge +1 on a cell's network of hops, and the barrier is that of the lowest way across it. D at the edge is for the Fermi level at the conduction edge, if the proton freely becomes the cell's lowest hydride or, where that was searched, its lowest hydroxyl beside two trapped electrons, which are assumed not to move. It counts H's own three modes in each. A hydride can in fact hop, which may raise it by several decades where the (+1/−1) level is in the gap, while a lower form at −1 would lower it. For H⁺ in crystalline In₂O₃, HSE06's diffusivity at 450 °C was 6 times the measured one, within our bar of 30 times, but its activation energy was 44% (0.21 eV) too high, which misses our bar of 25%. In amorphous InGaZnO₄, HSE06's diffusivity (a geometric mean of eight cells) was off from four measured ones by a factor of 12 (from the logarithms' root mean square), within the bar of 30, being about 12 times too low at 100 °C and 19 times too high at 400. Its activation energy was 54% (0.44 eV) over the slope through those four, which misses the bar of 25%, and the other methods' were 46 to 68% over. The search was widened after the first comparison, in which HSE06 had a factor of 14 and 61%. The four are from one study, by way of a later paper's figure, of films rich in H whose ratio we took to be 1:1:1, and don't lie on one line: deuterium's slope up to 200 °C is 0.89 eV, and H's from 300 °C is 1.29. In crystalline ZnO, where we set no bar as measured slopes disagree, HSE06's diffusivity at 300 °C was about 85 times two measured ones, which traps may lower. Models of films' anneals and transistors' drift that were built on like calculations have missed their tests against measurements."}, {"for": ["SnO₂, in cells of 156 atoms, cooled at 30 K/ps"], "about": "Plane-wave PAW DFT, in periodic amorphous cells of 52 to 72 metal atoms that a learned potential quenched and r²SCAN relaxed. r²SCAN found the structures, and the hybrids are single points there. DD-PBE0 has 1/ε∞ of exact exchange, and HISS is a double range-separated hybrid. \"HSE06, relaxed\" is no single point, but has each structure converged again in HSE06. The hybrids ran only at each cell's weightiest sites and saddles, of which there are mostly 10 to 25. The film wasn't annealed about the proton. At −1, H may be H⁻ on metal, or a hydroxyl beside two electrons that metals trap, which in In–Ga–Zn oxides is usually the lower. The methods share their cells, so they can agree on a difference that is only the cells' scatter, and the margin is only about one standard error of a difference. D is the diffusivity of one defect of charge +1 on a cell's network of hops, and the barrier is that of the lowest way across it. D at the edge is for the Fermi level at the conduction edge, if the proton freely becomes the cell's lowest hydride or, where that was searched, its lowest hydroxyl beside two trapped electrons, which are assumed not to move. It counts H's own three modes in each. A hydride can in fact hop, which may raise it by several decades where the (+1/−1) level is in the gap, while a lower form at −1 would lower it. Nothing that this method gives for defects in this film has been checked against measurements. Against six measured amorphous oxides with Sn or Mg, HSE06's gaps were on average 31% too narrow, and HISS's and DD-PBE0's 12 and 15% off (root mean squares). What follows is of the same method in oxides of In, Ga and Zn alone. For H⁺ in crystalline In₂O₃, HSE06's diffusivity at 450 °C was 6 times the measured one, within our bar of 30 times, but its activation energy was 44% (0.21 eV) too high, which misses our bar of 25%. In amorphous InGaZnO₄, HSE06's diffusivity (a geometric mean of eight cells) was off from four measured ones by a factor of 12 (from the logarithms' root mean square), within the bar of 30, being about 12 times too low at 100 °C and 19 times too high at 400. Its activation energy was 54% (0.44 eV) over the slope through those four, which misses the bar of 25%, and the other methods' were 46 to 68% over. The search was widened after the first comparison, in which HSE06 had a factor of 14 and 61%. The four are from one study, by way of a later paper's figure, of films rich in H whose ratio we took to be 1:1:1, and don't lie on one line: deuterium's slope up to 200 °C is 0.89 eV, and H's from 300 °C is 1.29. In crystalline ZnO, where we set no bar as measured slopes disagree, HSE06's diffusivity at 300 °C was about 85 times two measured ones, which traps may lower. Models of films' anneals and transistors' drift that were built on like calculations have missed their tests against measurements."}], "members": [{"member": "Ga₂O₃, in cells of 180 atoms, cooled at 10 K/ps", "note": "8 cells have it, and the standard error is about 0.6. In one of those cells a low site came from another search, which did anneal the film.", "r²SCAN": -12.3, "HSE06": -12.5, "DD-PBE0": -12.8, "HISS": -13.4, "HSE06, relaxed": -12.4}, {"member": "SnO₂, in cells of 156 atoms, cooled at 30 K/ps", "note": "6 cells have it, and the standard error is about 0.6.", "r²SCAN": -12.4, "HSE06": -12.7, "DD-PBE0": -12.7, "HISS": -13.5, "HSE06, relaxed": -12.7}], "agreement": {"margin": 0.8, "all methods": {"on_each_member's_sign": {"agree": 2, "disagree": 0}, "on_each_pair's_order": {"agree": 0, "disagree": 0, "too_close_to_tell": 1}}, "HSE06 against r²SCAN": {"on_each_member's_sign": {"agree": 2, "disagree": 0}, "on_each_pair's_order": {"agree": 0, "disagree": 0, "too_close_to_tell": 1}, "mean_difference": -0.25, "mean_absolute_difference_as_percent_of_the_mean_size": 2.0, "mean_absolute_difference_in_changes_between_members_as_percent_of_their_mean_size": null}, "DD-PBE0 against r²SCAN": {"on_each_member's_sign": {"agree": 2, "disagree": 0}, "on_each_pair's_order": {"agree": 0, "disagree": 0, "too_close_to_tell": 1}, "mean_difference": -0.4, "mean_absolute_difference_as_percent_of_the_mean_size": 3.2, "mean_absolute_difference_in_changes_between_members_as_percent_of_their_mean_size": null}, "HISS against r²SCAN": {"on_each_member's_sign": {"agree": 2, "disagree": 0}, "on_each_pair's_order": {"agree": 0, "disagree": 0, "too_close_to_tell": 1}, "mean_difference": -1.1, "mean_absolute_difference_as_percent_of_the_mean_size": 8.9, "mean_absolute_difference_in_changes_between_members_as_percent_of_their_mean_size": null}, "HSE06, relaxed against r²SCAN": {"on_each_member's_sign": {"agree": 2, "disagree": 0}, "on_each_pair's_order": {"agree": 0, "disagree": 0, "too_close_to_tell": 1}, "mean_difference": -0.2, "mean_absolute_difference_as_percent_of_the_mean_size": 1.6, "mean_absolute_difference_in_changes_between_members_as_percent_of_their_mean_size": null}}}, {"quantity": "the mean over cells of log10 of D at the edge, in cm²/s, at 300 °C", "methods_and_checks": [{"for": ["Ga₂O₃, in cells of 180 atoms, cooled at 10 K/ps"], "about": "Plane-wave PAW DFT, in periodic amorphous cells of about 72 metal atoms that a learned potential quenched and r²SCAN relaxed. r²SCAN found the structures, and the hybrids are single points there. DD-PBE0 has 1/ε∞ of exact exchange, and HISS is a double range-separated hybrid. \"HSE06, relaxed\" is no single point, but has each structure converged again in HSE06. The hybrids ran only at each cell's weightiest sites and saddles, of which there are mostly 10 to 25. The film wasn't annealed about the proton. At −1, H may be H⁻ on metal, or a hydroxyl beside two electrons that metals trap, which in In–Ga–Zn oxides is usually the lower. The methods share their cells, so they can agree on a difference that is only the cells' scatter, and the margin is only about one standard error of a difference. D is the diffusivity of one defect of charge +1 on a cell's network of hops, and the barrier is that of the lowest way across it. D at the edge is for the Fermi level at the conduction edge, if the proton freely becomes the cell's lowest hydride or, where that was searched, its lowest hydroxyl beside two trapped electrons, which are assumed not to move. It counts H's own three modes in each. A hydride can in fact hop, which may raise it by several decades where the (+1/−1) level is in the gap, while a lower form at −1 would lower it. For H⁺ in crystalline In₂O₃, HSE06's diffusivity at 450 °C was 6 times the measured one, within our bar of 30 times, but its activation energy was 44% (0.21 eV) too high, which misses our bar of 25%. In amorphous InGaZnO₄, HSE06's diffusivity (a geometric mean of eight cells) was off from four measured ones by a factor of 12 (from the logarithms' root mean square), within the bar of 30, being about 12 times too low at 100 °C and 19 times too high at 400. Its activation energy was 54% (0.44 eV) over the slope through those four, which misses the bar of 25%, and the other methods' were 46 to 68% over. The search was widened after the first comparison, in which HSE06 had a factor of 14 and 61%. The four are from one study, by way of a later paper's figure, of films rich in H whose ratio we took to be 1:1:1, and don't lie on one line: deuterium's slope up to 200 °C is 0.89 eV, and H's from 300 °C is 1.29. In crystalline ZnO, where we set no bar as measured slopes disagree, HSE06's diffusivity at 300 °C was about 85 times two measured ones, which traps may lower. Models of films' anneals and transistors' drift that were built on like calculations have missed their tests against measurements."}, {"for": ["SnO₂, in cells of 156 atoms, cooled at 30 K/ps"], "about": "Plane-wave PAW DFT, in periodic amorphous cells of 52 to 72 metal atoms that a learned potential quenched and r²SCAN relaxed. r²SCAN found the structures, and the hybrids are single points there. DD-PBE0 has 1/ε∞ of exact exchange, and HISS is a double range-separated hybrid. \"HSE06, relaxed\" is no single point, but has each structure converged again in HSE06. The hybrids ran only at each cell's weightiest sites and saddles, of which there are mostly 10 to 25. The film wasn't annealed about the proton. At −1, H may be H⁻ on metal, or a hydroxyl beside two electrons that metals trap, which in In–Ga–Zn oxides is usually the lower. The methods share their cells, so they can agree on a difference that is only the cells' scatter, and the margin is only about one standard error of a difference. D is the diffusivity of one defect of charge +1 on a cell's network of hops, and the barrier is that of the lowest way across it. D at the edge is for the Fermi level at the conduction edge, if the proton freely becomes the cell's lowest hydride or, where that was searched, its lowest hydroxyl beside two trapped electrons, which are assumed not to move. It counts H's own three modes in each. A hydride can in fact hop, which may raise it by several decades where the (+1/−1) level is in the gap, while a lower form at −1 would lower it. Nothing that this method gives for defects in this film has been checked against measurements. Against six measured amorphous oxides with Sn or Mg, HSE06's gaps were on average 31% too narrow, and HISS's and DD-PBE0's 12 and 15% off (root mean squares). What follows is of the same method in oxides of In, Ga and Zn alone. For H⁺ in crystalline In₂O₃, HSE06's diffusivity at 450 °C was 6 times the measured one, within our bar of 30 times, but its activation energy was 44% (0.21 eV) too high, which misses our bar of 25%. In amorphous InGaZnO₄, HSE06's diffusivity (a geometric mean of eight cells) was off from four measured ones by a factor of 12 (from the logarithms' root mean square), within the bar of 30, being about 12 times too low at 100 °C and 19 times too high at 400. Its activation energy was 54% (0.44 eV) over the slope through those four, which misses the bar of 25%, and the other methods' were 46 to 68% over. The search was widened after the first comparison, in which HSE06 had a factor of 14 and 61%. The four are from one study, by way of a later paper's figure, of films rich in H whose ratio we took to be 1:1:1, and don't lie on one line: deuterium's slope up to 200 °C is 0.89 eV, and H's from 300 °C is 1.29. In crystalline ZnO, where we set no bar as measured slopes disagree, HSE06's diffusivity at 300 °C was about 85 times two measured ones, which traps may lower. Models of films' anneals and transistors' drift that were built on like calculations have missed their tests against measurements."}], "members": [{"member": "Ga₂O₃, in cells of 180 atoms, cooled at 10 K/ps", "note": "8 cells have it, and the standard error is about 0.8. In one of those cells a low site came from another search, which did anneal the film.", "r²SCAN": -12.3, "HSE06": -13.7, "DD-PBE0": -22.0, "HISS": -19.7, "HSE06, relaxed": -13.9}, {"member": "SnO₂, in cells of 156 atoms, cooled at 30 K/ps", "note": "6 cells have it, and the standard error is about 0.6.", "r²SCAN": -12.4, "HSE06": -12.7, "DD-PBE0": -12.7, "HISS": -13.5, "HSE06, relaxed": -12.7}], "agreement": {"margin": 1.14, "all methods": {"on_each_member's_sign": {"agree": 2, "disagree": 0}, "on_each_pair's_order": {"agree": 0, "disagree": 0, "too_close_to_tell": 1}}, "HSE06 against r²SCAN": {"on_each_member's_sign": {"agree": 2, "disagree": 0}, "on_each_pair's_order": {"agree": 0, "disagree": 0, "too_close_to_tell": 1}, "mean_difference": -0.85, "mean_absolute_difference_as_percent_of_the_mean_size": 6.9, "mean_absolute_difference_in_changes_between_members_as_percent_of_their_mean_size": null}, "DD-PBE0 against r²SCAN": {"on_each_member's_sign": {"agree": 2, "disagree": 0}, "on_each_pair's_order": {"agree": 0, "disagree": 0, "too_close_to_tell": 1}, "mean_difference": -5.0, "mean_absolute_difference_as_percent_of_the_mean_size": 40.5, "mean_absolute_difference_in_changes_between_members_as_percent_of_their_mean_size": null}, "HISS against r²SCAN": {"on_each_member's_sign": {"agree": 2, "disagree": 0}, "on_each_pair's_order": {"agree": 0, "disagree": 0, "too_close_to_tell": 1}, "mean_difference": -4.25, "mean_absolute_difference_as_percent_of_the_mean_size": 34.4, "mean_absolute_difference_in_changes_between_members_as_percent_of_their_mean_size": null}, "HSE06, relaxed against r²SCAN": {"on_each_member's_sign": {"agree": 2, "disagree": 0}, "on_each_pair's_order": {"agree": 0, "disagree": 0, "too_close_to_tell": 1}, "mean_difference": -0.95, "mean_absolute_difference_as_percent_of_the_mean_size": 7.7, "mean_absolute_difference_in_changes_between_members_as_percent_of_their_mean_size": null}}}]}